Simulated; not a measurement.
{"formula": "In5Ga5Sn", "space_group": "P-6m2", "property": "Mössbauer parameters", "of": {"nucleus": "119Sn"}, "method": {"name": "r²SCAN", "program": "dft", "known_error": "In our tests its isomer shifts missed 27 measured ones by 0.12 mm/s on average, and its splittings were typically a quarter off, and too large for tin(II)."}, "notes": ["The parameters are for atoms at rest. Velocities are for the γ ray of 23.87 keV. The splitting has the sign of eQVzz, for the excited level's tabulated quadrupole moment Q of −132 mb (Stone, IAEA, INDC(NDS)-0833, 2021).", "The isomer shift is against CaSnO₃ or SnO₂, from the density at the nucleus by a straight line that is fitted to the measured shifts of 27 sites. How well it ranks similar crystals hasn't been tested.", "Spin–orbit coupling is left out, which can move the gradients at and beside In and Sn. In our tests it moved some heavy elements' by next to nothing, and Bi's in Bi₂Se₃ by over half.", "The remaining notes are on the crystal's structure and ground state.", "r²SCAN puts grey tin, the reference for Sn, about 0.1 eV per atom too far below white tin, the metal (against the real difference in Mehl et al., arXiv:2010.07168). So a metal's formation energy can be about 0.1 eV too high for each Sn atom, as our fit to measured intermetallics also finds, with a wide scatter. That changes its energy above the hull only where elemental Sn is a competing phase."], "values": {"sites": {"Sn": {"isomer_shift_mm_per_s": 2.68, "quadrupole_splitting_mm_per_s": -0.18, "Vzz_1e21_V_per_m2": 2.18, "asymmetry": 0, "Vzz_axis": "along c (towards a neighbouring In)"}}}, "structure": {"cell": {"a": 5.495, "c": 9.784}, "sites": [["In", "1a", 0, 0, 0], ["In", "2h", "1/3", "2/3", 0.3228], ["In", "2i", "2/3", "1/3", 0.1712], ["Ga", "2g", 0, 0, 0.2833], ["Ga", "3k", 0.8266, 0.1734, 0.5], ["Sn", "1c", "1/3", "2/3", 0]], "relaxed_in": "r²SCAN", "starting_structure": "a calculated one from the Alexandria database"}, "ground_state": {"method": "r²SCAN", "program": "dft", "energy_above_hull_meV_per_atom": 103, "magnetic_order": "none"}, "notes_on_the_results": {"notes": ["At Sn, a coarser mesh of k-points changes the quadrupole splitting by 0.04 mm/s.", "By Löwdin's projections, Sn's valence shell holds 1.55 s and 2.38 p electrons, of which the p orbital along the axis of Vzz holds 0.78 electrons, and the two across it 0.80 each on average. These counts move charge from anions to cations, so they compare only between sites with like neighbours, and to about 0.03 electron. In our tests an imbalance of under 0.2 electron followed the gradient poorly. In a few test crystals an s electron was worth about +3.6 mm/s of shift, and a p electron −0.4."]}, "run_times": {"this_property": ["r²SCAN single point with electric field gradients (11 atoms, 1,008 k-points): 13 s on 16 vCPUs (AMD EPYC).", "r²SCAN single point with electric field gradients (11 atoms, 405 k-points): 28 s on 4 vCPUs (AMD EPYC).", "r²SCAN single point (11 atoms, 405 k-points): 35 s on 4 vCPUs (AMD EPYC).", "Together these used 7.7 vCPU-minutes."]}}